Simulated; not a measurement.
{"formula": "LiBa4Ga5Se12", "space_group": "P-42_1c", "property": "relaxed structure and ground state", "method": {"name": "r²SCANh", "program": "dft", "in_general": "The crystal is relaxed with density functional theory in a plane-wave PAW code, using r²SCANh, a hybrid of r²SCAN with a tenth of exact exchange, with spin. DFT starts from a learned potential's guess (PET-MAD or PET-OMat) where that lies near the starting structure, and from the starting structure too where the guess goes far. A few collinear magnetic orders are tried wherever a moment survives, and the relaxation keeps the starting symmetry unless such an order lowers it. All this is at 0 K, for perfectly ordered crystals, without zero-point energy, spin–orbit coupling, a Hubbard U or long-range dispersion forces. Here r²SCAN relaxes each crystal first and searches its magnetic orders. r²SCANh then relaxes it again on a coarser k-mesh, and its energy is corrected to the usual mesh by the change that r²SCAN shows between the two. That leaves an error of about 2 meV per atom in an insulator, and up to 20 in a metal. Where both functionals give a crystal no moments and a gap of over 0.15 eV, and r²SCAN shows that the coarser mesh displaces its structure, that is corrected in the same way."}, "values": {"volume_Å3_per_atom": 27.95, "density_g_per_cm3": 5.0, "formation_energy_eV_per_atom": -1.485, "band_gap_eV": 3.0, "least_direct_gap_eV": 3.0, "magnetic_order": "none"}, "structure": {"cell": {"a": 13.702, "c": 6.551}, "sites": [["Li", "2a", 0, 0, 0], ["Ba", "8e", 0.0211, 0.3064, 0.0514], ["Ga", "2b", 0, 0, 0.5], ["Ga", "8e", 0.1428, 0.7559, 0.5529], ["Se", "8e", 0.0147, 0.6422, 0.5507], ["Se", "8e", 0.095, 0.9034, 0.7328], ["Se", "8e", 0.197, 0.792, 0.2107]], "relaxed_in": "r²SCANh", "starting_structure": "a measured one from the Crystallography Open Database", "before_relaxation": {"space_group": "P-42_1c", "cell": {"a": 13.591, "c": 6.515}, "sites": [["Li", "2a", 0, 0, 0], ["Ba", "8e", 0.0224, 0.2997, 0.0478], ["Ga", "2b", 0, 0, 0.5], ["Ga", "8e", 0.1416, 0.7566, 0.553], ["Se", "8e", 0.0123, 0.6405, 0.5455], ["Se", "8e", 0.0896, 0.9, 0.7392], ["Se", "8e", 0.196, 0.7919, 0.2097]]}}, "measured": ["Measured at 93 K: a = 13.591 Å and c = 6.515 Å (Yin et al., Dalton Transactions, 2012; COD 7018053). The relaxed volume is 2.2% larger. In the measured cell, the relaxed fractional coordinates put every atom within 0.10 Å of its measured place."], "notes_on_the_results": {"notes": ["Relaxed LiBa₄Ga₅Se₁₂: space group P-42_1c, 44 atoms in the primitive cell, 27.95 Å³ per atom, 5.00 g/cm³", "Neighbours: Li has 4 Se at 2.55 Å [LiSe₄ tetrahedron, angles 93 to 118°]. Ba has 9 Se (7 at 3.30 to 3.44 and 2 at 3.89 to 4.17 Å) and 3 Ga (1 at 3.86, 1 at 4.05 and 1 at 4.07 Å) [1 more Se at 4.84 Å]. Ga1 and Ga2 have 4 Se at 2.35 to 2.43 Å [GaSe₄ tetrahedron, angles 101 to 114°]. Se1 has 1 Ga at 2.35 Å and 4 Ba at 3.30 to 3.39 Å. Se2 has 2 Ga at 2.40 and 2.43 Å, 1 Li at 2.55 Å and 2 Ba at 3.38 and 3.89 Å. Se3 has 2 Ga at 2.41 and 2.43 Å (109° apart) and 3 Ba (1 at 3.43, 1 at 3.44 and 1 at 4.17 Å). The shortest Li–Ga distance is 3.28 Å and Ga–Ga 3.89 Å.", "Formation energy: −1.485 eV per atom, from bcc Li (space group Im-3m), bcc Ba (space group Im-3m), α-Ga (space group Cmce) and trigonal Se (space group P3_121).", "Magnetism: no moments.", "r²SCAN had relaxed the crystal to 28.05 Å³ per atom.", "Band gap (r²SCANh): 3.00 eV, direct, at Γ. On this structure r²SCAN's gap is 2.43 eV, and direct."]}, "run_times": {"this_calculation": ["The learned potential PET-MAD, first guess at the structure, which DFT may not use (44 atoms): 14 s on 4 vCPUs (Intel Xeon).", "r²SCAN single point, 3 runs (44 atoms): from 24 s (32 k-points) to 31 s (8 k-points, spin-polarised) on 16 vCPUs (AMD EPYC), summing to 79 s.", "r²SCAN single point (44 atoms, 4 k-points): 63 s on 4 vCPUs (Intel Xeon).", "r²SCAN relaxation (44 atoms, 8 k-points, 5 steps): 27 s on 16 vCPUs (AMD EPYC).", "r²SCANh relaxation (44 atoms, 4 k-points, 4 steps): 79 s on 32 vCPUs (AMD EPYC).", "r²SCAN single point with band energies, 2 runs (44 atoms, 8 k-points): 19 s (bands at 5 k-points) and 90 s (bands at 46 k-points) on 16 vCPUs (AMD EPYC).", "r²SCANh single point with band energies (44 atoms, 4 k-points, bands at 2 k-points): 85 s on 32 vCPUs (AMD EPYC).", "Together these used 2.5 vCPU-hours."]}}